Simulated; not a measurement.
{"formula": "KTl4F5", "space_group": "I4/m", "property": "relaxed structure and formation energy", "method": {"name": "r²SCAN", "program": "our DFT code", "known_error": "On oxides and halides in our tests, it missed measured formation enthalpies by 0.07 eV per atom and volumes by 1% on average. Its competing phases and elements may have used any of our builds. Put on one zero, their energies agreed within 0.13 meV per atom in nine of ten, but about one magnetic run in fifty ended in another state."}, "notes": ["A learned potential took the relaxation's first steps, and DFT finished it. No distortion of lower symmetry was looked for, except any that an order of spins or orbitals brings, so the crystal may be unstable against one.", "The values with spin–orbit coupling rest on a further run, with no atom moved. All the others leave it out. In our tests on six compounds, our DFT code and VASP differed by 0.01 eV per atom on average in the coupling's effect on the formation energy.", "The hull is built from a list of measured and predicted phases of these elements, in the same method. Most of those were relaxed by a learned potential and then loosely by DFT, which in a few left the potential's cell as it was.", "Without spin–orbit coupling, which lowers free atoms of Tl, Pb, Bi and Po, the cohesive energy is too high.", "A label such as F1 counts that element's sites, in the structure's order.", "The formation energy is relative to bcc K, hcp Tl and F₂ molecules.", "Our list of phases has no other structure of this formula, so none was compared.", "Without spin–orbit coupling, the gap in r²SCAN of a halide of Tl or Pb is typically about 10% too narrow.", "With spin–orbit coupling a gap in r²SCAN is usually too narrow, so it needn't be nearer the real one than the gap without."], "values": {"formation_energy_eV_per_atom": -2.055, "energy_above_hull_meV_per_atom": 37, "cohesive_energy_eV_per_atom": 3.41, "band_gap_eV": 3.35, "gap_is_direct": false, "least_direct_gap_eV": 3.53, "density_g_per_cm3": 7.4, "volume_Å3_per_atom": 21.36, "magnetic_order": "none", "formation_energy_with_spin_orbit_eV_per_atom": -1.985, "band_gap_with_spin_orbit_eV": 3.2, "least_direct_gap_with_spin_orbit_eV": 3.38, "dimensions_of_bonding": 3, "is_polar": false, "nearest_neighbours_Å": {"Tl–F": 2.44, "K–F": 2.58}, "neighbours": {"K": "6 F (2 at 2.58 and 4 at 2.59 Å) [KF₆ octahedron]", "Tl": "4 F (1 at 2.44, 2 at 2.68 and 1 at 2.81 Å) [TlF₄, all to one side, with angles of 77, 84, 98 and 150°; 1 more F at 3.17 Å]", "F1": "2 K at 2.58 Å and 4 Tl at 2.81 Å", "F2": "3 Tl (1 at 2.44 and 2 at 2.68 Å) and 1 K at 2.59 Å"}, "shortest_distances_of_other_pairs_Å": {"K–Tl": 3.82, "Tl–Tl": 3.85}, "lowest_mixture_of_other_formulas": [{"formula": "TlF", "space_group": "Pbcm", "share_of_atoms": 0.8, "formation_energy_eV_per_atom": -1.882, "structure_is_from": "the Materials Project"}, {"formula": "KF", "space_group": "Fm-3m", "share_of_atoms": 0.2, "formation_energy_eV_per_atom": -2.929, "structure_is_from": "the Materials Project"}], "energy_above_that_mixture_meV_per_atom": 37}, "structure": {"cell": {"a": 9.09, "c": 5.169}, "sites": [["K", "2a", 0, 0, 0], ["Tl", "8h", 0.2038, 0.4114, 0], ["F", "2b", 0, 0, 0.5], ["F", "8h", 0.1456, 0.7548, 0]], "relaxed_in": "r²SCAN", "before_relaxation": {"source": "a calculated one from the Alexandria database", "space_group": "I4/m", "cell": {"a": 9.003, "c": 5.521}, "sites": [["K", "2a", 0, 0, 0], ["Tl", "8h", 0.2004, 0.4013, 0], ["F", "2b", 0, 0, 0.5], ["F", "8h", 0.1212, 0.73, 0]]}}, "notes_on_the_results": {"notes": ["Through its 4 F, Tl shares edges with 2 Tl, and corners with 5 Tl (Tl–F–Tl 90 to 180°). That count leaves out K.", "No moments survive from a start with parallel spins.", "The band gap is indirect, from a point near k = (0, 0, 0.4) to Γ. The least direct gap lies at Γ. Here k is in the reciprocal axes of the conventional cell."]}, "run_times": {"relaxation_and_ground_state": ["The learned potential PET-MAD, first guess at the structure, which DFT may not use (10 atoms): 12 s on 4 vCPUs (AMD EPYC).", "Our DFT code, r²SCAN single point, 3 runs (10 atoms): from 6 s (32 k-points) to 10 s (160 k-points) on 4 vCPUs (Intel Xeon), summing to 25 s.", "Our DFT code, r²SCAN relaxation (10 atoms, 45 k-points, 7 steps): 16 s on 4 vCPUs (Intel Xeon).", "Our DFT code, r²SCAN single point with band energies, 2 runs (10 atoms, 45 k-points): 11 s (bands at 22 k-points) and 12 s (bands at 43 k-points) on 4 vCPUs (Intel Xeon).", "Our DFT code, r²SCAN+SOC single point with band energies (10 atoms, 32 k-points, bands at 8 k-points): 17 s on 4 vCPUs (Intel Xeon).", "Our DFT code, r²SCAN+SOC single point with band energies (10 atoms, 32 k-points, with a search for the band edges over many further k-points): 8 s on 16 vCPUs (Intel Xeon).", "Together these used 8.3 vCPU-minutes."]}}